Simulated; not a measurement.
{"formula": "Ag5Al2", "space_group": "C2/c", "property": "orbital make-up of the electronic states", "method": {"name": "r²SCAN, with Löwdin's projections of the states", "program": "our DFT code", "known_error": "In our tests on 61 crystals, our DFT code and VASP agreed within 0.05 eV on a centre and 1 point on a share nine times in ten, but another choice of orbitals often changes a share by 10 to 60% of itself, and typically moves a centre by 0.1 eV, or by 0.3 for an early metal's d and 0.7 for a metal's p."}, "notes": ["Our DFT code projects the states on free atoms' orbitals, made orthogonal by Löwdin's method, and our own script averages over energy, so counts and shares are approximate.", "A shell's centre is the mean energy of the middle 80% of its filled states, over all its element's atoms, and its marks are the means around their 10% and 90% points. Its count includes its share of the bonds, so a formally empty shell has one too.", "Energies are from the Fermi level, and states are counted down to −12 eV, or −17 for Al 3p. A shell may have gaps between its marks, so its centre is a mean and needn't be a level. Weight in a distant band can pull a mark far out, and the centre too.", "Densities of states are of both spins, and are converged to about 5%, except beside narrow peaks and in dips. Those at the Fermi level are averaged over about 0.1 eV, so beside a steep edge they take in its tail."], "caution": "Some of these results are doubtful; see the notes after them.", "structure": {"cell": {"a": 12.756, "b": 4.936, "c": 7.411, "beta": 94.87}, "sites": [["Ag", "4e", 0, 0.1834, 0.25], ["Ag", "8f", 0.135, 0.1782, 0.9606], ["Ag", "8f", 0.2164, 0.3309, 0.3219], ["Al", "8f", 0.075, 0.3269, 0.6062]], "relaxed_in": "r²SCAN", "starting_structure": "a calculated one from the Alexandria database"}, "values": {"filled_shells": {"Ag 4d": {"electrons_per_atom": 9.8, "centre_eV": -5.31, "lower_mark_eV": -6.6, "upper_mark_eV": -3.9}, "Al 3p": {"electrons_per_atom": 2.6, "centre_eV": -3.63, "lower_mark_eV": -7.2, "upper_mark_eV": -0.6}}, "states_at_the_fermi_level_per_eV_per_atom": 0.26, "mean_states_per_eV_per_atom_in_ranges_from_the_fermi_level": {"−1.5 to 0 eV": 0.29, "−0.3 to 0 eV": 0.27, "0 to 0.3 eV": 0.26, "0 to 1.5 eV": 0.23}, "shares_at_the_fermi_level_percent": {"Al 3p": 45, "Ag 4d": 14, "the rest": 41}, "states_at_the_fermi_level_per_eV_per_atom_of_its_element": {"Ag 4d": 0.052, "Al 3p": 0.41}}, "ground_state": {"method": "r²SCAN", "program": "our DFT code", "energy_above_hull_meV_per_atom": 19, "magnetic_order": "none"}, "notes_on_the_results": {"notes": ["Within 1.5 eV of the Fermi level the density of states, per eV and atom and averaged over about 0.1 eV, is highest (0.32) at −0.75 eV. Within 1.5 eV of the Fermi level it is lowest (0.20) at +1.15 eV.", "The rest of the states lies in shells that aren't named, such as most elements' outer s, or in no orbital, as between the atoms. At the Fermi level it is so large that the named shells are a poor description. Most metals' empty p shells aren't projected on, so their neighbours' counts and shares take in part of that weight."]}, "run_times": {"this_property": ["Our DFT code, r²SCAN single point with density of states (14 atoms, 320 k-points, 1,764-point k-mesh for the density of states): 64 s on 16 vCPUs (AMD EPYC)."]}}